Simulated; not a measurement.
{"formula": "C6H6N2O4S", "space_group": "P2_1", "property": "refractive index and optical absorption", "method": {"name": "r²SCAN+rVV10 by independent particles, moved to HSE06's gap, without excitons, local fields, phonons or spin–orbit coupling", "program": "dft", "known_error": "In our tests on three crystals of molecules or rare-gas atoms the refractive index was 6 to 9% too high, partly because their relaxed cells are denser than the measured ones."}, "notes": ["Local fields, which are strong in a molecule or a molecular ion, would lower the index most along its bonds, and can halve the birefringence, though they hardly changed a carbonate's.", "The onsets rest on HSE06's gap, which is too narrow in such crystals, and leave out excitons, which lower a real edge and so take back much of that error, or reverse it. In our two tests, that gap lay 0.3 and 0.4 eV above the measured edge of absorption.", "Coordinates of k are in the reciprocal axes of the conventional cell.", "The remaining notes are on the crystal's structure and ground state.", "In a crystal of molecules, the gap in r²SCAN+rVV10 was typically 35 to 45% narrower than by G₀W₀ in our tests."], "values": {"refractive_index_at_long_wavelengths": 1.77, "electronic_permittivity": 3.15, "refractive_index_at_589_nm": 1.82, "refractive_index_at_589_nm_by_polarisation": {"at 28° from c": 1.53, "along b": 1.94, "at 47° from a": 1.96}, "birefringence_at_long_wavelengths": 0.388, "birefringence_at_589_nm": 0.437, "abbe_number": 21, "onset_of_direct_absorption_at_1_per_μm_eV": 4.17, "onset_above_band_gap_eV": 0.0, "onset_of_direct_absorption_at_10_per_μm_eV": 4.31, "direct_absorption_at_589_nm_per_μm": 0, "efficiency_of_an_ideal_solar_cell_0.5_μm_thick_by_direct_absorption_percent": 0.0}, "structure": {"cell": {"a": 6.777, "b": 7.993, "c": 7.457, "beta": 108.54}, "sites": [["C", "2a", 0.0283, 0, 0.2886], ["C", "2a", 0.084, 0.3004, 0.31], ["C", "2a", 0.1027, 0.8185, 0.8348], ["C", "2a", 0.1473, 0.1391, 0.37], ["C", "2a", 0.1587, 0.5233, 0.8564], ["C", "2a", 0.2259, 0.6835, 0.9198], ["H", "2a", 0.0806, 0.875, 0.3372], ["H", "2a", 0.1747, 0.4094, 0.3725], ["H", "2a", 0.2526, 0.4155, 0.9186], ["H", "2a", 0.3706, 0.7043, 0.0323], ["H", "2a", 0.4122, 0.7193, 0.6122], ["H", "2a", 0.4456, 0.5061, 0.6421], ["O", "2a", 0.0649, 0.1056, 0.8135], ["O", "2a", 0.3331, 0.0055, 0.0295], ["O", "2a", 0.3913, 0.9527, 0.6346], ["O", "2a", 0.4296, 0.2608, 0.6638], ["N", "2a", 0.172, -0.0113, 0.8971], ["N", "2a", 0.4312, 0.6069, 0.5551], ["S", "2a", 0.3917, 0.1134, 0.547]], "relaxed_in": "r²SCAN+rVV10", "starting_structure": "one from the Crystallography Open Database, whose cell is measured, but whose atoms' places may be assumed or poorly refined"}, "ground_state": {"method": "r²SCAN+rVV10", "program": "dft", "energy_above_hull_meV_per_atom": 393, "magnetic_order": "none"}, "notes_on_the_results": {"notes": ["Every transition is moved up by 0.95 eV, which makes the least direct gap 4.17 eV, as in HSE06. That is also its band gap.", "The transition across r²SCAN+rVV10's least direct gap, at the zone-boundary point k = (0, 0, 0.5), is weak: its Kane energy 2|p|²/m is 0.35 eV, as a mean over polarisations. The first transition at that point whose mean Kane energy is 1 eV or more lies 1.42 eV higher.", "Some polarisation reaches 1 per μm at 4.17 eV, and at 4.30 eV all of them do, a spread of 0.12 eV. The first polarisation lies along b and the last at 24° from c, 90° apart.", "Up to 11 eV, the mean ε₂, smoothed by 0.1 eV, has peaks of 4.0 at 4.7 eV, 5.8 at 5.9 eV, 2.4 at 6.8 eV and 2.3 at 10.5 eV.", "The remaining notes are on the crystal's structure and ground state.", "Its volume ends 7% smaller than in the measured structure from which it began. The calculation leaves out thermal and zero-point expansion."]}, "run_times": {"this_property": ["HSE06 single point with band energies (38 atoms, 20 k-points, bands at 6 k-points): 25 s on 16 vCPUs (AMD EPYC).", "r²SCAN+rVV10 single point with independent-particle optics (38 atoms, 48 k-points, 163 bands, k·p interpolation between the k-points): 35 s on 16 vCPUs (AMD EPYC).", "r²SCAN+rVV10 single point with independent-particle optics (38 atoms, 48 k-points, 1 k-point for the optics, 54 empty bands): 26 s on 16 vCPUs (AMD EPYC).", "Together these used 23 vCPU-minutes."]}}